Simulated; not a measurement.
{"film": "ZrSi2", "face": "ZrSi₂(021)", "precursor": "ZrBr4", "co_reactants": ["SiH3N(CH3)2"], "about": "A calculated cycle of thermal atomic layer deposition (ALD), in growth on one face of the film itself, so it says nothing of nucleation on another material. Its values are calculated, and use a measurement only where they say so. The precursor and the process may never have been tried, and volatility wasn't calculated. * marks an adsorbed species, (g) a gas and (s) a solid. Formulas show which atoms are joined, and no multiple bonds.", "caveat": "In rev-vdW-DF2's tests of this slab with Cl, CO and an adatom, a finer k-mesh than the energies' moved an energy of adsorption by up to 0.02 eV (1.3%), a wider cell (where the site was the same) by 0.03 eV (2.3%), and more held layers by 0.10 eV (7.1%), where the percentages are of those energies' mean size. By rev-vdW-DF2's static energies this ending would take up more Si even at the film's Si-poor limit, so a lone fragment here binds to a face that would probably be partly covered.", "series": ["Thermal ALD on ZrSi₂(021) with SiH3N(CH3)2, in which the metal's precursor changes", "Thermal ALD on ZrSi₂(021) from ZrBr4, in which the co-reactant changes", "Thermal ALD from ZrBr4 and SiH3N(CH3)2, in which the film or its face changes"], "conditions": "ZrBr4 at 10 Pa for 2 s, then SiH3N(CH3)2 at 100 Pa for 10 s, each followed by 5 s in vacuum.", "method": {"slab": "The slab was cut from the crystal at rev-vdW-DF2's lattice (a = 3.698, b = 14.789, c = 3.674 Å), and is 8.9 Å thick, with its lowest 56% of atoms held and Si outermost. In rev-vdW-DF2 it had the lowest surface energy, by only 2.8%, of 36 endings of 9 low-index faces that aren't polar, each in its smallest cell, at chemical potentials midway between those of the film's equilibria with its two neighbouring solids.", "dft": "Plane-wave PAW DFT in our DFT code. Each adsorbed fragment and each step was calculated alone on a slab about 11 to 14 Å wide. Learned potentials proposed poses and paths, and rev-vdW-DF2 gave the structures and the adsorbates' harmonic vibrations. r²SCAN+rVV10, optB88-vdW and RPBE are single points on those. optB88-vdW is close kin to rev-vdW-DF2, so their agreement shows little. RPBE has no dispersion, and can leave a molecule unbound on those structures, which acts as a false barrier to its landing, so its kinetics means little for bulky precursors.", "network": "The steps were listed by rule: the loss of each ligand, the scissions of small fragments, chosen transfers of H and of ligands, and the ways to volatile products. A step outside that list may be faster. A metal complex or silane that any of our cycles doses is taken only in the pose in which it lands, even where a step makes it on the face. Some have a form that is lower by 0.2 to about 2 eV, so such a step can be far too slow. A larger ligand breaks down only by the one or two routes that a rough search with the learned potential PET-MAD found easiest, and takes H in one order. That choice matters: for one Ru precursor, adding other cycles' carbon fragments cut the growth 7 to 600 times, and the precursor's own deposition thousands of times.", "rates": "Harmonic transition-state theory, on the adsorbates' own modes less a saddle's lowest, with those under 50 cm⁻¹ raised to that, and ideal gases with their full entropy. There's no tunnelling, and equivalent paths count once. Diffusion and a molecule's landing in its adsorbed state are assumed to have no barrier. An atom joins or leaves a solid, with no barrier, as a bare adatom. On a flat face a lone one usually lies well above the solid, so the last ligand may leave more easily at a real step or island. A metal atom can also do so with one of the face's O, as at a kink, and in a further run with one halogen. Either can give etching, which may or may not be real. Where DFT's layers of a compound film's own elements, or of Al or Zn, gather into islands, atoms also pass straight between those and the solids, which can speed etching as well as growth, though a step's values are a lone adatom's. Other atoms first have to leave theirs.", "simulation": "Our own mean-field rate equations, with 15 sites a nm² and nothing fitted to measurements, ran from the clean face for up to 100 cycles. Residues can go on building up for thousands, so even a growth that isn't marked as still changing may later fall, or stop. By-products never return, one with a metal, Si or B but no C or H leaves no faster than its vapour pressure in that functional allows (where it isn't also a reactant, and the calculated solids and 100 Pa of O2 can make it up; RPBE's is often many powers of ten above the others', and can give false etching), and the face keeps its structure. In a cycle, residues stay on top and block the face, and a solid that their chemical potentials favour is only noted. The precursor was also run by itself, on the steps that all its cycles on this face share, and once more with its metal's carbides, nitrides, oxides and phosphides free to grow and one atomic layer of the film within reach. Any carbon of its own can also become graphite, with no barrier, in a third such run, and in no other. In those three its own O, and its N except on a nitride, are crowded as its other fragments are. No other solid has a surface of its own, so the model can miss the growth of an oxide that ends a real window. The cycles ended sooner only where they repeated exactly, or were very slow to integrate. Any others are marked as still changing if their deposit varied by over 5% plus 0.005 atoms a nm² in the last 30, unless they swing. A swing's mean can depend on the time steps. The metal and each calculated compound of the film's two elements can grow, with no barrier to nucleation or to mixing, though a bare metal atom reaches a compound only through its pure solid, and one atomic layer of the earlier film can react in each cycle, or in the whole of a reactant's run by itself. Many windows rest on that depth. Si or B that nothing takes up stays adsorbed, so its dose limits itself by assumption. Bare foreign adatoms that are under 1e-20 a site name no solid, unless the face also holds islands of them, or bare carbon chains.", "crowding": "A fragment's binding weakens as in DFT's layers of it, or of one with the same two or more atoms other than H, and steeply beyond the densest, which a small cell can make too sharp for a large ligand. Any other, and NH3, is raised by the layer's spreading pressure times its van der Waals footprint, and if it's volatile by at most its binding. Any attraction in DFT's layers is left out, unless single atoms gather into islands. A gas with a calculated vapour pressure counts as volatile above 1e-4 Pa, a sharp switch that can itself start or stop the growth. Only this cycle's own layers lend their curves, so another cycle on this face may crowd the same fragment differently. A molecule that may lie on top of the layer takes almost no room, so one that evaporates slowly can pile up past a layer. A metal complex's saddle is raised as its reactants are, and any other by the mean of its two sides. There are no hydrogen bonds between unlike species, so NH3 and H2O are hindered too much. In 5678 of our rev-vdW-DF2 calculations of a fragment or a saddle in a layer of another, made after this rule was chosen, the mean rise was 0.52 eV, and 0.80 eV by this rule, whose mean error was 0.50 eV (77% of the rises' mean size). 40% of those layers were of O, CO, Cl or F, and 75% on pure metals. A full layer can jam, since a step's products need their whole size in it, which can give a false lack of growth. Growth can be very sensitive to those sizes: making one residue 7% smaller cut one cycle's a hundredfold, and giving fragments that differ only in H their own sizes, in place of one, moved some onsets by over 200 K, in several functionals alike. The model also assumes that H crowds only H, that bare metal atoms crowd only each other, that a co-reactant's own O, N, halogen, Si, B, Al or Zn species crowd only each other (but for O beside a halide or oxide precursor), and that all the rest crowd each other. In DFT's layers those groups do crowd each other. The assumption stands in for a real layer's defects and for reactions on top of it, so the groups' amounts can add up to more than a real face holds. One further run has a single group. Where a layer was calculated in two cells, and its lone fragment binds more strongly in the wider one than in the narrower, that gain is left out, as is any smaller repulsion."}, "checks_against_measurements": ["This model missed our pass mark against published processes (70% of each outcome right, and temperatures within 50 K, better than guessing their median and 75% in order). So did an earlier version, whose cases guided its changes. It ran at its own doses, on flat faces, and is fitted to no case, but wasn't built blind to any. Growth counted, self-limited or not, at any temperature that the paper tried, unless one foreign solid stayed favoured. The figures are rev-vdW-DF2's. Its new cases are too few for a pass. Of 6 processes that grew the metal, it grew it in 3, but all of those are just old cases with one more dose. In 6 that grew an oxide or a nitride, it grew no metal, but nothing else either. For 7 precursors, its temperatures of decomposition were a mean 219 K from the published ones (42% of the absolute temperature; +162 K with its sign), or 120 K (23%; +40 K) if their carbon can become graphite, against 85 K for guessing their median. Many of the published ones are only upper bounds, and one is disputed. On the old cases, which are no test of the changes, it grew the metal in 19 of the 24 that did (RPBE in 4, and rev-vdW-DF2 in 2 if every adsorbate crowds every other), and wrongly in 3 of the 11 that didn't. It was off by 78 K (16%; +58 K) in 18 lowest reported temperatures of growth, against 47 K for guessing, and by 267 K (50%; +255 K) in 8 of decomposition, or 126 K (24%; +37 K) with graphite, against 86 K. Temperatures outside 50 to 650 °C count as those ends, and without graphite 9 of the 15 precursors didn't decompose below 650 °C. Most of the processes that grew the metal burn the ligands of Ru, Rh or Ir, and none confirms the model's growth from a chloride, or of a silicide or an aluminide.", "The model also missed our pass mark on published processes for Co, Cu, Ni, Pt, W and four nitrides, with no silicide or aluminide among them. They were listed beforehand, but the model was then changed after runs on closely related cycles, and a few weren't calculated. In rev-vdW-DF2 it grew the metal in 13 of 15 that did (7 if every adsorbate crowds every other, and 4 in RPBE), though two of those were only a Cu precursor's own decomposition. The count stayed at 13 until more of nitrogen's steps were added, which made it 14, but that came after these results had been seen, so the gain is no test. It grew the metal in just 2 of 12 more that had been set aside as poorer tests. It grew a conducting nitride in 2 of 10 that did, and only from 450 °C. Of 28 that gave an oxide, another nitride or nothing, it wrongly grew the conductor in 11 (4 with that crowding), and nothing in 14. With O₂ or O₃ as the only co-reactant, all 12 processes of Co, Cu, Ni and W really gave oxides, but it gave the metal in 7. It was off by a mean 122 K (23% of the absolute temperature; +89 K with its sign) in 11 lowest reported temperatures of growth, most of all on the nitrides, against 79 K for guessing their median. In 11 temperatures of decomposition, many only bounds and none on Cu or Ni, it was off by 264 K (51%; +264 K), or 135 K (26%; +84 K) with graphite, against 66 K. Those figures count as 650 °C the 2 that didn't grow below that, and the 7 that didn't decompose (1 with graphite).", "Against the tabulated enthalpies of 26 whole reactions of 12 precursors (halides, carbonyls and RuO₄), for each molecule of precursor, the mean absolute error was 1.57 eV (47% of the mean size) in rev-vdW-DF2, 1.59 (47%) in r²SCAN+rVV10, 1.94 (57%) in optB88-vdW and 1.76 (52%) in RPBE. Every one was too far uphill in every method, so the methods' spread doesn't show this error. VASP repeated three of them in all but RPBE, and was a further 0.05 to 0.36 eV uphill (2% to 13% of the error). In rev-vdW-DF2, 93 differences between them of over 0.3 eV (5.1 on average) were 15% off, and 95% had the right sign. So rev-vdW-DF2 missed our pass mark (0.5 eV and 15%). For 3 that burn two precursors' ligands, the mean absolute error was 5.53 eV (8.9% of the mean size) in rev-vdW-DF2, 4.46 (7.1%) in r²SCAN+rVV10, 5.67 (9.1%) in optB88-vdW and 4.88 (7.8%) in RPBE. So rev-vdW-DF2 missed our pass mark (the same).", "Against 15 barriers of small molecules on Ru, Rh, Ir and NiAl, derived from measurements (three are those of functionals that match molecular beams, one of them RPBE), the mean absolute error was 0.41 eV (46% of the mean size) in rev-vdW-DF2, 0.50 (55%) in r²SCAN+rVV10, 0.35 (39%) in optB88-vdW and 0.16 (18%) in RPBE. On average rev-vdW-DF2 put the 7 from the gas 0.56 eV (77%) too low, the 5 splittings on the surface 0.29 eV (31%) too low and the 3 recombinations 0.28 eV (22%) too high. In rev-vdW-DF2, 29 differences between them of over 0.2 eV (0.87 on average) were 58% off, and 86% had the right sign. So rev-vdW-DF2 missed our pass mark (0.2 eV and 25%, with differences under 50% off and 85% right in sign). RPBE met it. Trends between faces are barely tested. No measured case had a halogen, a precursor or a large ligand, or was on Mo or a silicide.", "Against 9 binding energies of H, O and small molecules on Ru, Rh and Ir, derived from measurements, the mean absolute error was 0.33 eV (29% of the mean size) in rev-vdW-DF2, 0.49 (43%) in r²SCAN+rVV10, 0.33 (29%) in optB88-vdW and 0.29 (25%) in RPBE. In rev-vdW-DF2, all of them were too strong. RPBE's error is mostly that of NH₃ and two alkanes, which it binds too weakly or not at all. In rev-vdW-DF2, 7 differences between them of over 0.2 eV (0.61 on average) were 25% off, and 100% had the right sign. So rev-vdW-DF2 missed our pass mark (0.2 eV and 25%, with differences under 50% off and 85% right in sign). Trends between faces are barely tested. No measured case had a halogen, a precursor or a large ligand, or was on Mo or a compound."], "this_network": {"fragments": 69, "steps": {"with a saddle": 103, "with no saddle on their lowest proposed path": 2, "with an estimated top": 6, "dropped, since a fragment of theirs falls apart by itself": 1}, "layers": 16}, "how_steps_are_given": "Each functional's list is the reaction energy and the barrier (electronic, in eV), and log10 of the rate constant per second at 200, 300 and 400 °C. All are for the bare face, and count from reactants that lie apart, so crowding changes them. A rate is the constant times each reactant's coverage, and a landing's is for one site at its dose's pressure. The bonds and the prefactor are rev-vdW-DF2's, and the prefactor goes with the electronic barrier at 300 °C. The lists of fastest steps rank only scissions, chosen transfers and desorption, and not additions or most other reverse steps, which may be faster.", "cycle": {"simulation": "rev-vdW-DF2's at 450 °C", "outcome": "self-limited growth, with solid C favoured", "its last cycle's balance for each Zr atom, to two figures, without traces but with side reactions, which an endless supply of gas can make huge": "ZrBr4(g) + 3.8 SiH3N(CH3)2(g) → ZrSi2(s) + 3.6 CH3NCH2(g) + 2 SiBr2(g) + 0.19 C2H2(g) + 8 H2(g)", "route": "One closed route along that cycle's net flows, for one unit of ZrSi2. Others run beside it, so its net reaction needn't be the balance.", "net": {"reaction": "ZrBr4(g) + 4 SiH3N(CH3)2(g) → ZrSi2(s) + 4 CH3NCH2(g) + 2 SiBr2(g) + 8 H2(g)", "electronic energy, and free energy at 200, 300 and 400 °C with each gas at 1 bar, in eV": {"rev-vdW-DF2": [8.6, 2.17, 1.05, -0.09], "r²SCAN+rVV10": [10.15, 3.72, 2.59, 1.45], "optB88-vdW": [9.04, 2.61, 1.49, 0.35], "RPBE": [8.12, 1.69, 0.57, -0.57]}, "agreement": "The functionals agree on the sign at 300 °C, where they differ by up to 2.02 eV, or 142% of its mean size."}, "doses": [{"dose": "ZrBr4", "sum": "ZrBr4(g) + 4 Si* → ZrSi2(s) + 2 SiBr2(g)", "steps": [{"step": "ZrBr4(g) → ZrBr4*", "rev-vdW-DF2": [-1.75, 0.0, 3.6, 3.6, 3.5], "r²SCAN+rVV10": [-1.73, 0.0, 3.6, 3.6, 3.5], "optB88-vdW": [-1.71, 0.0, 3.6, 3.6, 3.5], "RPBE": [-0.05, 0.0, -1.3, -1.1, -1.0]}, {"step": "ZrBr4* → ZrBr3* + Br*", "rev-vdW-DF2": [-0.87, 0.31, 9.3, 9.9, 10.3], "r²SCAN+rVV10": [-0.97, 0.23, 10.1, 10.5, 10.8], "optB88-vdW": [-0.78, 0.29, 9.5, 10.0, 10.4], "RPBE": [-0.75, 0.18, 10.7, 11.0, 11.2], "bonds_at_the_saddle": "Zr–Br 3.45 Å", "log10_prefactor": 12.6}, {"step": "ZrBr3* → ZrBr2* + Br*", "rev-vdW-DF2": [-0.07, 0.67, 5.6, 6.9, 7.8], "r²SCAN+rVV10": [-0.16, 0.77, 4.6, 6.0, 7.0], "optB88-vdW": [-0.05, 0.69, 5.4, 6.7, 7.6], "RPBE": [-0.26, 0.67, 5.6, 6.8, 7.7], "bonds_at_the_saddle": "Zr–Br 3.55 Å", "log10_prefactor": 12.8}, {"step": "ZrBr2* → ZrBr* + Br*", "rev-vdW-DF2": [0.05, 0.73, 4.9, 6.2, 7.2], "r²SCAN+rVV10": [0.0, 0.84, 3.7, 5.2, 6.3], "optB88-vdW": [0.07, 0.74, 4.8, 6.1, 7.1], "RPBE": [0.0, 0.77, 4.5, 5.9, 6.9], "bonds_at_the_saddle": "Zr–Br 3.17 Å", "log10_prefactor": 12.6}, {"step": "ZrBr* → Zr* + Br*", "rev-vdW-DF2": [0.58, 1.1, 0.6, 2.6, 4.1], "r²SCAN+rVV10": [0.59, 1.26, -1.1, 1.2, 2.9], "optB88-vdW": [0.66, 1.17, -0.1, 2.1, 3.6], "RPBE": [0.82, 1.42, -2.8, -0.1, 1.7], "bonds_at_the_saddle": "Zr–Br 3.37 Å", "log10_prefactor": 12.3}, {"step": "Br* + Si* → SiBr*", "times": "2", "rev-vdW-DF2": [0.46, 0.94, 2.5, 4.3, 5.5], "r²SCAN+rVV10": [0.5, 1.15, 0.4, 2.5, 4.0], "optB88-vdW": [0.5, 0.94, 2.6, 4.3, 5.6], "RPBE": [0.21, 0.98, 2.2, 4.0, 5.3], "bonds_at_the_saddle": "Si–Br 2.69 Å", "log10_prefactor": 12.6}, {"step": "SiBr* + Br* → SiBr2*", "times": "2", "rev-vdW-DF2": [0.97, 1.12, 0.7, 2.8, 4.2], "r²SCAN+rVV10": [1.02, 1.28, -1.0, 1.3, 3.0], "optB88-vdW": [0.88, 1.06, 1.2, 3.2, 4.6], "RPBE": [0.91, 1.12, 0.6, 2.7, 4.2], "bonds_at_the_saddle": "Si–Br 2.55 Å", "log10_prefactor": 12.6}, {"step": "SiBr2* → SiBr2(g)", "times": "2", "rev-vdW-DF2": [2.38, 2.38, -7.5, -3.2, -0.3], "r²SCAN+rVV10": [2.77, 2.77, -11.6, -6.6, -3.2], "optB88-vdW": [2.33, 2.33, -6.9, -2.8, 0.1], "RPBE": [1.65, 1.65, 0.3, 3.2, 5.2], "log10_prefactor": 17.7}, {"step": "Zr* → Zr(s)", "reaction_energy_eV": {"rev-vdW-DF2": 0.42, "r²SCAN+rVV10": 0.54, "optB88-vdW": 0.37, "RPBE": 0.44}}, {"step": "1/2 Zr(s) + Si* → 1/2 ZrSi2(s)", "times": "2", "reaction_energy_eV": {"rev-vdW-DF2": -0.78, "r²SCAN+rVV10": -0.8, "optB88-vdW": -0.73, "RPBE": -0.72}}]}, {"dose": "SiH3N(CH3)2", "sum": "4 SiH3N(CH3)2(g) → 4 CH3NCH2(g) + 8 H2(g) + 4 Si*", "steps": [{"step": "SiH3N(CH3)2(g) → SiH3N(CH3)2*", "times": "4", "rev-vdW-DF2": [-1.38, 0.0, 5.0, 4.9, 4.9], "r²SCAN+rVV10": [-1.54, 0.0, 5.0, 4.9, 4.9], "optB88-vdW": [-1.26, 0.0, 5.0, 4.9, 4.9], "RPBE": [-0.08, 0.0, -1.1, -1.1, -1.0]}, {"step": "SiH3N(CH3)2* → SiH2N(CH3)2* + H*", "times": "4", "rev-vdW-DF2": [-0.53, 0.21, 11.4, 11.7, 12.0], "r²SCAN+rVV10": [-0.58, 0.32, 10.2, 10.8, 11.1], "optB88-vdW": [-0.63, 0.25, 11.0, 11.4, 11.6], "RPBE": [-0.9, 0.23, 11.2, 11.5, 11.8], "bonds_at_the_saddle": "Si–H 1.73 Å", "log10_prefactor": 13.6}, {"step": "SiH2N(CH3)2* → SiHN(CH3)2* + H*", "times": "4", "rev-vdW-DF2": [-0.31, 0.45, 8.9, 9.6, 10.1], "r²SCAN+rVV10": [-0.4, 0.47, 8.7, 9.5, 10.0], "optB88-vdW": [-0.2, 0.57, 7.7, 8.6, 9.3], "RPBE": [-0.35, 0.44, 9.0, 9.7, 10.2], "bonds_at_the_saddle": "Si–H 2.17 Å", "log10_prefactor": 13.6}, {"step": "SiHN(CH3)2* → SiN(CH3)2* + H*", "times": "4", "rev-vdW-DF2": [-0.66, 0.26, 11.3, 11.7, 12.0], "r²SCAN+rVV10": [-0.71, 0.27, 11.2, 11.6, 11.9], "optB88-vdW": [-0.59, 0.3, 10.9, 11.3, 11.7], "RPBE": [-0.68, 0.24, 11.5, 11.9, 12.2], "bonds_at_the_saddle": "Si–H 2.05 Å", "log10_prefactor": 14.0}, {"step": "SiN(CH3)2* → N(CH3)2* + Si*", "times": "4", "rev-vdW-DF2": [-0.39, 0.91, 1.9, 3.6, 4.7], "r²SCAN+rVV10": [-0.39, 1.03, 0.7, 2.5, 3.9], "optB88-vdW": [-0.42, 0.93, 1.7, 3.4, 4.6], "RPBE": [0.05, 1.19, -1.0, 1.2, 2.7], "bonds_at_the_saddle": "N–Si 2.31 Å", "log10_prefactor": 11.6}, {"step": "N(CH3)2* → CH3NCH2* + H*", "times": "4", "rev-vdW-DF2": [0.3, 1.29, 1.1, 3.2, 4.7], "r²SCAN+rVV10": [0.22, 1.4, 0.0, 2.3, 3.9], "optB88-vdW": [0.32, 1.35, 0.4, 2.6, 4.2], "RPBE": [0.37, 1.42, -0.3, 2.0, 3.7], "bonds_at_the_saddle": "C–H 1.78 Å", "log10_prefactor": 14.5}, {"step": "CH3NCH2* → CH3NCH2(g)", "times": "4", "rev-vdW-DF2": [1.79, 1.79, 0.0, 3.1, 5.3], "r²SCAN+rVV10": [1.98, 1.98, -2.1, 1.5, 3.9], "optB88-vdW": [1.78, 1.78, 0.1, 3.3, 5.4], "RPBE": [0.82, 0.82, 10.3, 11.7, 12.6], "log10_prefactor": 18.9}, {"step": "2 H* → H2*", "times": "8", "rev-vdW-DF2": [0.97, 1.3, 0.1, 2.5, 4.1], "r²SCAN+rVV10": [1.15, 1.46, -1.6, 1.0, 2.9], "optB88-vdW": [0.96, 1.33, -0.2, 2.1, 3.8], "RPBE": [0.93, 1.29, 0.2, 2.5, 4.1], "bonds_at_the_saddle": "H–H 1.20 Å", "log10_prefactor": 13.8}, {"step": "H2* → H2(g)", "times": "8", "rev-vdW-DF2": [0.14, 0.14, 13.0, 13.1, 13.1], "r²SCAN+rVV10": [0.17, 0.17, 13.0, 13.1, 13.1], "optB88-vdW": [0.11, 0.11, 13.0, 13.1, 13.1], "RPBE": [-0.06, 0.0, 13.0, 13.1, 13.1], "log10_prefactor": 14.3}]}]}, "competing_reactions": {"fastest_steps_of_each_reactant_and_ligand": {"ZrBr4*": [{"step": "ZrBr4* + Si* → ZrBr3* + SiBr*", "rev-vdW-DF2": [-0.41, 0.31, 9.3, 9.9, 10.3], "r²SCAN+rVV10": [-0.46, 0.35, 8.9, 9.6, 10.0], "optB88-vdW": [-0.28, 0.31, 9.2, 9.8, 10.2], "RPBE": [-0.54, 0.47, 7.6, 8.4, 9.1], "bonds_at_the_saddle": "Zr–Br 3.19 Å, Br–Si 3.28 Å", "log10_prefactor": 12.6}, {"step": "ZrBr4* → ZrBr3* + Br*", "values": "as above"}, {"step": "ZrBr4* → ZrBr4(g)", "rev-vdW-DF2": [1.75, 1.75, -0.2, 2.9, 5.0], "r²SCAN+rVV10": [1.73, 1.73, 0.0, 3.0, 5.1], "optB88-vdW": [1.71, 1.71, 0.2, 3.2, 5.3], "RPBE": [0.05, 0.05, 13.0, 13.1, 13.1], "log10_prefactor": 18.2}], "SiH3N(CH3)2*": [{"step": "SiH3N(CH3)2* → SiH2N(CH3)2* + H*", "values": "as above"}, {"step": "SiH3N(CH3)2* → N(CH3)2* + SiH3*", "note": "Its top isn't a converged saddle, but is held where a learned potential's was.", "rev-vdW-DF2": [-0.92, 0.45, 8.5, 9.4, 10.0], "r²SCAN+rVV10": [-0.93, 0.55, 7.4, 8.5, 9.2], "optB88-vdW": [-0.99, 0.38, 9.2, 9.9, 10.5], "RPBE": [-1.0, 0.41, 9.0, 9.8, 10.3], "log10_prefactor": 13.3}, {"step": "SiH3N(CH3)2* → SiH3N(CH3)2(g)", "rev-vdW-DF2": [1.38, 1.38, 5.2, 7.6, 9.3], "r²SCAN+rVV10": [1.54, 1.54, 3.4, 6.2, 8.1], "optB88-vdW": [1.26, 1.26, 6.4, 8.7, 10.2], "RPBE": [0.08, 0.08, 13.0, 13.1, 13.1], "log10_prefactor": 19.7}]}, "the_precursor_alone": {"about": "One dose and purge of the precursor on the clean face at 400 °C, in rev-vdW-DF2's simulation.", "gases_given_off_less_taken_up_per_nm2": {"ZrBr4(g)": -0.76}, "left_on_each_nm2": {"Si*": 4.2, "Br*": 3.0}, "one_of_its_routes": "ZrSi2(s) + ZrBr4(g) → 2 ZrSi(s) + 4 Br*", "steps": [{"step": "ZrBr4(g) → ZrBr4*", "values": "as above"}, {"step": "ZrBr4* → ZrBr3* + Br*", "values": "as above"}, {"step": "ZrBr3* → ZrBr2* + Br*", "values": "as above"}, {"step": "ZrBr2* → ZrBr* + Br*", "values": "as above"}, {"step": "ZrBr* → Zr* + Br*", "values": "as above"}, {"step": "Zr* → Zr(s)", "values": "as above"}, {"step": "ZrSi2(s) → ZrSi(s) + Si*", "times": "2", "reaction_energy_eV": {"rev-vdW-DF2": -0.1, "r²SCAN+rVV10": -0.19, "optB88-vdW": -0.13, "RPBE": -0.17}}, {"step": "1/2 Zr(s) + Si* → 1/2 ZrSi2(s)", "times": "2", "values": "as above"}]}, "by_thermodynamics": {"about": "Each reactant's most favourable overall reaction by itself or with the film, whatever its rate, among the calculated solids and this network's gases, by rev-vdW-DF2's free energy at 300 °C.", "ZrBr4": "none", "SiH3N(CH3)2": {"reaction": "7/11 ZrSi2(s) + SiH3N(CH3)2(g) → 1/11 Si3N4(s) + 2 SiC(s) + 7/11 ZrN(s) + 9/2 H2(g)", "electronic energy, and free energy at 200, 300 and 400 °C with each gas at 1 bar, in eV": {"rev-vdW-DF2": [-2.01, -4.29, -4.62, -4.96], "r²SCAN+rVV10": [-2.11, -4.39, -4.72, -5.06], "optB88-vdW": [-2.2, -4.49, -4.81, -5.15], "RPBE": [-0.78, -3.07, -3.39, -3.73]}, "agreement": "The functionals agree on the sign at 300 °C, where they differ by up to 1.42 eV, or 32% of its mean size."}}, "decomposition_in_the_gas": {"method": "Single points in Gaussian bases in our DFT code, on PBE0-D3(BJ) structures, for the single steps that a search with the learned potential OrbMol-v2 found likeliest. Saddles have transition-state theory's rates, and bonds that break without one a ceiling, from rejoining at every collision. The rates are for 10 Pa of the vapour in 100 Pa of N2, and are forward ones alone, so less is lost where the products rejoin. Surfaces, chains and routes of several steps aren't counted, and can be far faster. Against 5 measured rates of silanes' and aluminium alkyls' eliminations at high pressure, the rates were off by a mean factor of 18.1 in ωB97M-V, 19.8 in PBE0-D3(BJ) and 86.0 in r²SCAN-D4. As free-energy barriers, in ωB97M-V, 8 differences between them of over 0.2 eV (0.68 on average) were 29% off, and 100% had the right sign. So ωB97M-V missed our pass mark (tenfold, with differences under 50% off and 85% right in sign). No transition metal's rate was checked, nor the slowing at low pressure. These rates aren't in the simulation.", "ZrBr4": {"fastest_at_400_°C": "ZrBr4 → ZrBr3 + Br", "log10 of a ceiling on the calculated channels' forward rate per second at 200, 300 and 400 °C": {"ωB97M-V": [-26.1, -18.9, -14.0], "PBE0-D3(BJ)": [-27.4, -20.0, -14.9], "r²SCAN-D4": [-28.3, -20.7, -15.5], "ωB97M(2)": [-27.6, -20.1, -15.0], "CCSD(T)": [-27.6, -20.1, -15.0]}}, "SiH3N(CH3)2": {"fastest_at_400_°C": "SiH3N(CH3)2 → SiHN(CH3)2 + H2", "log10 of the calculated channels' forward rate per second at 200, 300 and 400 °C": {"ωB97M-V": [-14.8, -9.8, -6.3], "PBE0-D3(BJ)": [-13.4, -8.7, -5.3], "r²SCAN-D4": [-12.9, -8.3, -4.9], "ωB97M(2)": [-15.8, -10.6, -7.0], "CCSD(T)": [-15.0, -10.0, -6.5]}}}}, "simulated_growth": {"about": "Simulated every 25 °C. Growth is the metal's atoms a nm² in the last cycle, and counts from 0.15. It's unlimited, as in chemical vapour deposition, if it's over 30 or if a dose of the precursor by itself still deposits over a quarter as much after 200 to 1,900 s of it, on the shared steps, which lack any traps or routes that this cycle's add. That deposit may then still be changing, by tenfold or more. What one reactant deposits otherwise is named at about that share, and etching is a net loss of the metal. Such rates assume an endless supply of gas. Self-limited growth needn't be saturated, since the cycle may clear the residues that stop a reactant by itself. A window is where growth is self-limited, the metal's share of the deposit is within 9 at.% of the film's, the precursor doesn't go on depositing with its residues, and no foreign solid is named. One is named only if it's favoured at the end of every dose (in unlimited growth, of the precursor's), among the elements and the incomplete set of compounds, nearly all binary, that were calculated. The face also has to hold over one atom a nm² of each of its foreign elements, even if only in whole ligands, so a solid may be favoured within a window too. Of several, the one that gains most for each of its atoms is named, though another may be more stable. Wherever growth passed those tests as self-limited, up to five cycles were also run with the precursor's dose 100 times as long, and likewise with that of any co-reactant with Al or Zn. The precursor's part of a deposit is its metal, and that co-reactant's is all the rest. Unless that part was then under 4.5 atoms a nm², or under 7.5 times the usual growth, whole runs followed with the dose 10 and 100 times as long, and one that swings gives its mean. A rise from one length to the next is steep if each usual dose's length adds over 0.15 atoms a nm², and over a quarter of the usual growth. Growth doesn't count as self-limited where that part passes 45 atoms a nm² (80 for the precursor on a metal, with a co-reactant of Si or B, or with one of Al or Zn where the precursor alone deposits under 0.15) with or after a steep rise, even if it then levels off. Where the hundredfold dose gave under 45, but over 13.5 and over 22.5 times the usual growth, a dose 1,000 times as long was run too, which counts only if its own rise is steep. All those runs start from the clean face, which a longer dose can poison sooner, so a rise can be missed. The amounts are given up to 400 °C, and not for the further runs. All four functionals put every checked deposition from a halide, a carbonyl or RuO4 too far uphill, by about half of its enthalpy's mean size, so a lack of growth, or etching, may be false even where they agree.", "doubt": "Near or below the simulated amounts of N*, DFT's layers rebuild the face or react, so their saturation is unsure, and a real face may go on reacting.", "rev-vdW-DF2": {"outcomes": {"50 to 100 °C": "no growth of ZrSi2, with solid Si3N4 favoured", "125 to 150 °C": "no growth of ZrSi2", "175 to 300 °C": "no growth of ZrSi2, with solid Si3N4 favoured", "325 to 425 °C": "no growth of ZrSi2, with solid C favoured", "450 to 625 °C": "self-limited growth, with solid C favoured", "650 °C": "self-limited growth, with solid C favoured; a dose converts or removes nearly all of the main solid within reach, so the amounts may depend on that assumed depth"}, "°C": [100, 150, 200, 250, 300, 350, 400], "Zr in a cycle": [0, 0, 0, 0, 0.0072, 0.0092, 0.051], "Si in a cycle": [0, 0, 0, 0, 0.015, 0.018, 0.1], "Zr from the precursor alone": [0, 0, 0.028, 0, 0, 0, 0], "still_changing_in_the_last_cycle": "450 to 525 °C", "at_400_°C_where_the_cycles_give_no_growth": {"left_on_each_nm2": {"Si*": 8.8, "N*": 8.5, "C2*": 6.5, "C*": 0.074}, "most_limiting_step": "SiBr2* → SiBr2(g), in the dose and purge of ZrBr4. Its barrier on the bare face is 2.38 eV. Made ten times faster both ways, it raises the growth a few cycles later from 0.051 to 0.15, the most of 18 tried that pile up no residue. Over the last 20 of 200 more cycles the mean growth is 0.11 with that haste, and 0.047 without."}}, "r²SCAN+rVV10": {"outcomes": {"50 to 150 °C": "no growth of ZrSi2, with solid Si3N4 favoured", "175 °C": "no growth of ZrSi2", "200 to 275 °C": "no growth of ZrSi2, with solid Si3N4 favoured", "300 °C": "no growth of ZrSi2, with solid SiC favoured", "325 to 350 °C": "no growth of ZrSi2, with solid Si3N4 favoured", "375 °C": "no growth of ZrSi2, with solid SiC favoured", "400 to 425 °C": "no growth of ZrSi2, with solid C favoured", "450 to 475 °C": "no growth of ZrSi2, with solid SiC favoured", "500 to 525 °C": "no growth of ZrSi2, with solid C favoured", "550 to 650 °C": "self-limited growth, with solid C favoured"}, "°C": [100, 150, 200, 250, 300, 350, 400], "Zr in a cycle": [0, 0, 0, 0, 0, 0, 0], "Si in a cycle": [0, 0, 0, 0, 0, 0, 0.0051], "Zr from the precursor alone": [0, 0, 0, 0.023, 0, 0, 0], "still_changing_in_the_last_cycle": "600 to 650 °C", "at_400_°C_where_the_cycles_give_no_growth": {"left_on_each_nm2": {"Si*": 9.2, "N*": 8.1, "C2*": 6.4, "C*": 0.29}, "most_limiting_step": "SiBr2* → SiBr2(g), in the dose and purge of ZrBr4. Its barrier on the bare face is 2.77 eV. Made ten times faster both ways, it raises the growth a few cycles later from 0.0025 to 0.0054, the most of 17 tried that pile up no residue. Over the last 20 of 200 more cycles the mean growth is 0.0043 with that haste, and 0.0021 without."}}, "optB88-vdW": {"outcomes": {"50 to 275 °C": "no growth of ZrSi2, with solid Si3N4 favoured", "300 °C": "no growth of ZrSi2, with solid SiC favoured", "325 to 425 °C": "no growth of ZrSi2, with solid C favoured", "450 to 475 °C": "self-limited growth, with solid C favoured", "500 °C": "no growth of ZrSi2, with solid C favoured", "525 to 625 °C": "self-limited growth, with solid C favoured", "650 °C": "self-limited growth, with solid C favoured; a dose converts or removes nearly all of the main solid within reach, so the amounts may depend on that assumed depth"}, "°C": [100, 150, 200, 250, 300, 350, 400], "Zr in a cycle": [0, 0, 0, 0, 0, 0.009, 0.051], "Si in a cycle": [0, 0, 0, 0, 0.0091, 0.018, 0.1], "Zr from the precursor alone": [0, 0, 0.017, 0.017, 0, 0, 0], "still_changing_in_the_last_cycle": "450 to 550 °C", "at_400_°C_where_the_cycles_give_no_growth": {"left_on_each_nm2": {"N*": 8.7, "Si*": 8.2, "C2*": 6.5, "C*": 0.11}, "most_limiting_step": "SiBr2* → SiBr2(g), in the dose and purge of ZrBr4. Its barrier on the bare face is 2.33 eV. Made ten times faster both ways, it raises the growth a few cycles later from 0.051 to 0.14, the most of 18 tried that pile up no residue. Over the last 20 of 200 more cycles the mean growth is 0.097 with that haste, and 0.045 without."}}, "RPBE": {"outcomes": {"50 to 650 °C": "no growth of ZrSi2"}, "°C": [100, 150, 200, 250, 300, 350, 400], "Zr in a cycle": [0, 0, 0, 0, 0, 0, 0], "Si in a cycle": [0, 0, 0, 0, 0, 0, 0], "Zr from the precursor alone": [0, 0, 0, 0, 0, 0, 0], "at_400_°C_where_the_cycles_give_no_growth": {"left_on_each_nm2": {"Si*": 6.6, "Br*": 0.69}, "most_limiting_step": "SiH3N(CH3)2* → SiH2N(CH3)2* + H*, in the dose and purge of SiH3N(CH3)2. Its barrier on the bare face is 0.23 eV. Made ten times faster both ways, it raises the growth a few cycles later from 0.0041 to 0.012, the most of 13 tried that pile up no residue. Over the last 20 of 200 more cycles the mean growth is 0.015 with that haste, and 0.0041 without."}}, "rev-vdW-DF2, if every adsorbate crowds every other": {"50 to 200 °C": "no growth of ZrSi2, with solid Si3N4 favoured", "225 to 425 °C": "no growth of ZrSi2", "450 to 475 °C": "self-limited growth", "500 to 625 °C": "self-limited growth, with solid Si3N4 favoured", "650 °C": "self-limited growth, with solid Si3N4 favoured; a dose converts or removes nearly all of the main solid within reach, so the amounts may depend on that assumed depth"}, "rev-vdW-DF2, if a metal atom can join or leave the film with one halogen, as at a kink": {"50 to 100 °C": "no growth of ZrSi2, with solid Si3N4 favoured", "125 to 150 °C": "no growth of ZrSi2", "175 to 275 °C": "no growth of ZrSi2, with solid Si3N4 favoured", "300 to 400 °C": "no growth of ZrSi2, with solid C favoured", "425 to 625 °C": "self-limited growth, with solid C favoured", "650 °C": "self-limited growth, with solid C favoured; a dose converts or removes nearly all of the main solid within reach, so the amounts may depend on that assumed depth"}}, "one_simulated_cycle": {"about": "Cycle 100 of rev-vdW-DF2's simulation at 450 °C, on each nm². Only the largest amounts are given.", "doses": [{"dose": "ZrBr4", "gases_given_off_less_taken_up": {"SiBr2(g)": 0.44, "ZrBr4(g)": -0.23}, "left_after_its_purge": {"N*": 12, "C2*": 6.5, "Si*": 4.9, "C*": 0.089}, "change_in_solids": {"ZrSi2(s)": 0.22}}, {"dose": "SiH3N(CH3)2", "gases_given_off_less_taken_up": {"H2(g)": 1.8, "SiH3N(CH3)2(g)": -0.87, "CH3NCH2(g)": 0.83, "C2H2(g)": 0.044, "SiBr2(g)": 0.011, "HCN(g)": 0.0064}, "left_after_its_purge": {"N*": 12, "C2*": 6.5, "Si*": 5.8, "C*": 0.086}, "change_in_solids": {}}], "atoms_still_piling_up_in_each_cycle": {"N": 0.04}}, "simulated_window_up_to_400_°C": {"rev-vdW-DF2": "none", "r²SCAN+rVV10": "none", "optB88-vdW": "none", "RPBE": "none", "agreement": "No functional has one.", "rev-vdW-DF2, if every adsorbate crowds every other": "none", "rev-vdW-DF2, if a metal atom can join or leave the film with one halogen, as at a kink": "none"}}